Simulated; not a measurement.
{"formula": "KAgGaF6", "space_group": "C2", "property": "electric field gradients and quadrupole couplings", "method": {"name": "r²SCAN", "program": "dft", "known_error": "In our tests on 74 crystals, none a known magnet or with a U, 83 quadrupole couplings lay typically 10% from the measured ones, but small ones can be far off, and in four salts with nearly degenerate d orbitals Fe's Mössbauer splittings were mostly 1.6 to 3 times too large."}, "notes": ["The gradients are for atoms at rest. Vzz is the tensor's principal value of largest size. A coupling is the size of eQVzz/h, for the isotope's tabulated quadrupole moment Q (Stone, IAEA, INDC(NDS)-0833, 2021). A site's number counts its element's sites in the structure's order.", "The gradients are those of the magnetic state, whose order, uneven filling of the orbitals or slight distortion can give a site a gradient or an asymmetry that the structure's symmetry forbids. Where it makes a site's atoms differ, the largest is given. An NQR line leaves out the hyperfine field of that order, which would split it.", "The remaining notes are on the crystal's structure and ground state.", "r²SCAN can choose the wrong magnetic order, or give one to a crystal that really has none."], "caution": "Some of these results are doubtful; see the notes after them.", "structure": {"cell": {"a": 5.705, "b": 9.345, "c": 5.524, "beta": 91.87}, "sites": [["K", "2a", 0, 0, 0], ["Ag", "2b", 0, 0.6718, 0.5], ["Ga", "2b", 0, 0.3341, 0.5], ["F", "4c", 0.1253, 0.4901, 0.6948], ["F", "4c", 0.1356, 0.2047, 0.7139], ["F", "4c", 0.2112, 0.8325, 0.6753]], "relaxed_in": "r²SCAN", "starting_structure": "a calculated one from the Alexandria database"}, "values": {"sites": {"K": {"Vzz_1e21_V_per_m2": -1.02, "asymmetry": 0.43, "isotope": "39K", "quadrupole_coupling_size_MHz": 1.49, "highest_NQR_line_MHz": 0.768}, "Ag": {"Vzz_1e21_V_per_m2": -22.8, "asymmetry": 0.3}, "Ga": {"Vzz_1e21_V_per_m2": 3.47, "asymmetry": 0.47, "Vzz_axis": "towards a neighbouring F", "isotope": "69Ga", "quadrupole_coupling_size_MHz": 14.4, "highest_NQR_line_MHz": 7.44}, "F1": {"Vzz_1e21_V_per_m2": -9.28, "asymmetry": 0.79}, "F2": {"Vzz_1e21_V_per_m2": 9.12, "asymmetry": 0.32}, "F3": {"Vzz_1e21_V_per_m2": -9.51, "asymmetry": 0.89}}}, "ground_state": {"method": "r²SCAN", "program": "dft", "energy_above_hull_meV_per_atom": 44, "magnetic_order": "ferromagnetic", "kind_of_order_is_decided_in_this_method": false}, "notes_on_the_results": {"notes": ["By Löwdin's projections, Ga's p orbital along the axis of Vzz holds 0.37 electrons, and the two across it 0.37 each on average. These counts move charge from anions to cations, so they compare only between sites with like neighbours, and to about 0.03 electron. In our tests an imbalance of under 0.2 electron followed the gradient poorly.", "Where the asymmetry is near 1, Vzz's sign and axis say little.", "The remaining notes are on the crystal's structure and ground state.", "The magnetic order is undecided, since the lowest states are too close to rank with confidence.", "Without a U, the gap in r²SCAN of a compound with moments on an open d shell can be several times too narrow."]}, "run_times": {"this_property": ["r²SCAN single point with electric field gradients (9 atoms, 256 k-points, spin-polarised): 25 s on 16 vCPUs (Intel Xeon).", "r²SCAN single point (9 atoms, 256 k-points, spin-polarised): 13 s on 16 vCPUs (AMD EPYC).", "Together these used 10 vCPU-minutes."]}}